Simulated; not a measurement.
{"formula": "Li3CaCuN2", "space_group": "Imma", "property": "orbital make-up of the electronic states", "method": {"name": "r²SCAN, with Löwdin's projections of the states", "program": "our DFT code", "known_error": "In our tests on 61 crystals, our DFT code and VASP agreed within 0.05 eV on a centre and 1 point on a share nine times in ten, but another choice of orbitals often changes a share by 10 to 60% of itself, and typically moves a centre by 0.1 eV, or by 0.3 for an early metal's d and 0.7 for a metal's p."}, "notes": ["Our DFT code projects the states on free atoms' orbitals, made orthogonal by Löwdin's method, and our own script averages over energy, so counts and shares are approximate.", "A shell's centre is the mean energy of the middle 80% of its filled states, over all its element's atoms, and its marks are the means around their 10% and 90% points. Its count includes its share of the bonds, so a formally empty shell has one too.", "What a shell has below the lowest energy that is counted, as in the 2s bands of N, O and F, is left out, so its count can be short.", "Energies are from the valence-band top, and states are counted down to −12 eV. A shell may have gaps between its marks, so its centre is a mean and needn't be a level. Weight in a distant band can pull a mark far out, and the centre too.", "The shares of the highest filled and the lowest empty state are means over any states that are degenerate with them. Those within 0.3 eV can differ, since a flatter band nearby can outweigh that state.", "The empty d shell of Ca is projected on for the shares, and not for the counts.", "The d shell of Ca is wide enough to take in part of the neighbours' states, so its weight in the filled states can be too high."], "caution": "Some of these results are doubtful; see the notes after them.", "structure": {"cell": {"a": 3.623, "b": 3.79, "c": 25.942}, "sites": [["Li", "4e", 0, 0.25, 0.0222], ["Li", "4e", 0, 0.25, 0.228], ["Li", "4e", 0, 0.25, 0.692], ["Ca", "4e", 0, 0.25, 0.1259], ["Cu", "4e", 0, 0.25, 0.5575], ["N", "4e", 0, 0.25, 0.3095], ["N", "4e", 0, 0.25, 0.9392]], "relaxed_in": "r²SCAN", "starting_structure": "a calculated one, made by putting other elements into a structure from the Materials Project or the Crystallography Open Database and relaxing it with the learned potential PET-OMat"}, "values": {"filled_shells": {"Cu 3d": {"electrons_per_atom": 9.5, "centre_eV": -2.94, "lower_mark_eV": -4.6, "upper_mark_eV": -1.4}, "N 2p": {"electrons_per_atom": 4.8, "centre_eV": -2.43, "lower_mark_eV": -4.9, "upper_mark_eV": -1.0}}, "shares_within_0.3_eV_of_the_valence_band_top_percent": {"N 2p": 50, "Cu 3d": 40, "Ca 3d": 5, "the rest": 5}, "shares_within_0.3_eV_of_the_conduction_band_bottom_percent": {"Ca 3d": 32, "N 2p": 7, "Cu 3d": 4, "the rest": 56}, "shares_of_the_highest_filled_state_percent": {"N 2p": 54, "Cu 3d": 38, "Ca 3d": 6, "the rest": 2}, "shares_of_the_lowest_empty_state_percent": {"Ca 3d": 34, "N 2p": 3, "Cu 3d": 1, "the rest": 61}}, "ground_state": {"method": "r²SCAN", "program": "our DFT code", "energy_above_hull_meV_per_atom": 28, "magnetic_order": "none"}, "notes_on_the_results": {"notes": ["The rest of the states lies in shells that aren't named, such as most elements' outer s, or in no orbital, as between the atoms. At the conduction-band bottom it is so large that the named shells are a poor description. Most metals' empty p shells aren't projected on, so their neighbours' counts and shares take in part of that weight.", "The remaining notes are on the crystal's structure and ground state.", "In r²SCAN, a gap as narrow as this crystal's is often half the real one, or less."]}, "run_times": {"this_property": ["Our DFT code, r²SCAN single point with density of states, 2 runs (14 atoms, 8×8×8 k-mesh, 16×16×16 k-mesh for the density of states): 75 to 88 s each on 16 vCPUs (Intel Xeon).", "Of these, the runs added for the analysis of the shells (methods run: r²SCAN) used 20 vCPU-minutes.", "Of these, the runs added for the analysis of the band edges (methods run: r²SCAN) used 23 vCPU-minutes.", "A calculation may also rest on runs that weren't added for it."]}}